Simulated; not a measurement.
{"formula": "NbN", "space_group": "Fm-3m", "property": "relaxed structure and ground state", "method": {"name": "revPBE+D3", "program": "dft", "in_general": "The crystal is relaxed with density functional theory in a plane-wave PAW code, using revPBE+D3, with spin. That is revPBE, a GGA functional, with the D3(BJ) correction for dispersion forces. DFT starts from a learned potential's guess (PET-MAD or PET-OMat) where that lies near the starting structure, and from the starting structure too where the guess goes far. A few collinear magnetic orders are tried wherever a moment survives, and the relaxation keeps the starting symmetry unless such an order lowers it. All this is at 0 K, for perfectly ordered crystals, without zero-point energy, spin–orbit coupling or a Hubbard U."}, "values": {"volume_Å3_per_atom": 10.39, "density_g_per_cm3": 8.54, "formation_energy_eV_per_atom": -1.068, "band_gap_eV": 0.0, "magnetic_order": "none"}, "structure": {"cell": {"a": 4.365}, "sites": [["Nb", "4a", 0, 0, 0], ["N", "4b", 0.5, 0.5, 0.5]], "relaxed_in": "revPBE+D3", "starting_structure": "a measured one from the Crystallography Open Database", "before_relaxation": {"space_group": "Fm-3m", "cell": {"a": 4.382}, "sites": [["Nb", "4a", 0, 0, 0], ["N", "4b", 0.5, 0.5, 0.5]]}}, "measured": ["Measured at an unlisted temperature: a = 4.382 Å (Yen et al., Journal of Applied Physics 38, 2268, 1967; COD 1539407). The relaxed volume is 1.2% smaller."], "notes_on_the_results": {"notes": ["Relaxed NbN: space group Fm-3m, 2 atoms in the primitive cell, 10.39 Å³ per atom, 8.54 g/cm³", "Neighbours: Nb has 6 N at 2.18 Å and 12 Nb at 3.09 Å [NbN₆ octahedron]. N has 6 Nb at 2.18 Å.", "Formation energy: −1.068 eV per atom, from bcc Nb (space group Im-3m) and N₂ molecules.", "Magnetism: no moments. No lower state came from starting with parallel spins.", "Band gap (revPBE+D3): none, so it is a metal. The density of states at the Fermi level, averaged over about 0.1 eV, is 0.43 per eV per atom."]}, "run_times": {"this_calculation": ["revPBE+D3 single point, 4 runs (2 atoms): from 1 s (14×14×14 k-mesh, light settings) to 3 s (14×14×14 k-mesh, spin-polarised, light settings) on 4 vCPUs (AMD EPYC), summing to 8 s.", "revPBE+D3 relaxation, 2 runs (2 atoms): 5 s (21×21×21 k-mesh, 4 steps) and 7 s (16×16×16 k-mesh, 5 steps) on 4 vCPUs (AMD EPYC).", "revPBE+D3 single point with band energies (2 atoms, 13×13×13 k-mesh, bands at 298 k-points): 2 s on 4 vCPUs (AMD EPYC).", "s-dftd3, D3 dispersion energies at several volumes (2 atoms): 1 s on 4 vCPUs (AMD EPYC).", "Together these used 92 vCPU-seconds."]}}